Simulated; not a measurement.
{"formula": "MgZnSnSe4", "space_group": "I-4", "property": "infrared spectrum", "method": {"name": "r²SCAN+rVV10, from the harmonic vibrations at Γ and the Born charges, with the response to a field in r²SCAN", "program": "dft", "known_error": "In our tests of r²SCAN on 200 measured infrared and Raman lines of 41 crystals, half of the frequencies were within 1.6% and nine in ten within 7%, soft ones worst, but no intensity was compared with a measurement."}, "notes": ["By symmetry, the optical modes are 3A, seen in Raman spectra alone; and 5B + 5E, seen in both Raman and infrared spectra.", "Only a few kinds of bond are examined in naming a mode's motion, so it may also stretch others.", "The lines are at their harmonic, transverse frequencies. Stability away from Γ wasn't calculated. Intensities are areas, averaged over directions and for a mole of the formula as it's written. A relative one has the largest as 100, and is null where symmetry forbids the line. Brackets give the direction of the field that is absorbed. Only the main shares of the kinetic energy are given.", "The values leave out spin–orbit coupling.", "The remaining notes are on the crystal's structure and ground state.", "The gap in r²SCAN+rVV10 is typically 20 to 30% too narrow, by our tests.", "With spin–orbit coupling a gap in r²SCAN+rVV10 is usually too narrow, so it needn't be nearer the real one than the gap without."], "values": {"infrared_active_lines": 10, "strongest_line_cm-1": 266, "its_intensity_km_per_mol": 499, "total_intensity_km_per_mol": 1406, "highest_polar_longitudinal_frequency_cm-1": 316, "lines": [{"frequency_cm-1": 69, "symmetry": "E (⊥ c)", "relative_intensity": 3, "raman_active": true, "kinetic_energy": "Se 63%, Zn 16%, Sn 16%"}, {"frequency_cm-1": 88, "symmetry": "B (∥ c)", "relative_intensity": 4, "raman_active": true, "kinetic_energy": "Se 59%, Sn 22%"}, {"frequency_cm-1": 99, "symmetry": "E (⊥ c)", "relative_intensity": 2, "raman_active": true, "kinetic_energy": "Se 63%, Sn 18%"}, {"frequency_cm-1": 103, "symmetry": "B (∥ c)", "relative_intensity": 4, "raman_active": true, "kinetic_energy": "Se 46%, Zn 42%"}, {"frequency_cm-1": 127, "symmetry": "A", "relative_intensity": null, "raman_active": true, "kinetic_energy": "Se 100%"}, {"frequency_cm-1": 174, "symmetry": "A", "relative_intensity": null, "raman_active": true, "kinetic_energy": "Se 100%"}, {"frequency_cm-1": 182, "symmetry": "B (∥ c)", "relative_intensity": 23, "raman_active": true, "kinetic_energy": "Se 62%, Zn 38%", "motion": "stretches Zn–Se"}, {"frequency_cm-1": 198, "symmetry": "A", "relative_intensity": null, "raman_active": true, "kinetic_energy": "Se 100%", "motion": "stretches Sn–Se"}, {"frequency_cm-1": 205, "symmetry": "E (⊥ c)", "relative_intensity": 53, "raman_active": true, "kinetic_energy": "Zn 57%, Se 41%", "motion": "stretches Zn–Se"}, {"frequency_cm-1": 229, "symmetry": "E (⊥ c)", "relative_intensity": 38, "raman_active": true, "kinetic_energy": "Se 57%, Sn 42%", "motion": "stretches Sn–Se"}, {"frequency_cm-1": 243, "symmetry": "B (∥ c)", "relative_intensity": 18, "raman_active": true, "kinetic_energy": "Se 55%, Sn 44%", "motion": "stretches Sn–Se"}, {"frequency_cm-1": 266, "symmetry": "E (⊥ c)", "relative_intensity": 100, "raman_active": true, "kinetic_energy": "Mg 83%, Se 16%"}, {"frequency_cm-1": 300, "symmetry": "B (∥ c)", "relative_intensity": 37, "raman_active": true, "kinetic_energy": "Mg 79%, Se 18%"}]}, "structure": {"cell": {"a": 5.737, "c": 11.21}, "sites": [["Mg", "2a", 0, 0, 0], ["Zn", "2c", 0, 0.5, 0.25], ["Sn", "2b", 0, 0, 0.5], ["Se", "8g", 0.2352, 0.259, 0.6395]], "relaxed_in": "r²SCAN+rVV10", "starting_structure": "a calculated one from the Alexandria database"}, "ground_state": {"method": "r²SCAN+rVV10", "program": "dft", "energy_above_hull_meV_per_atom": 43, "magnetic_order": "none"}, "notes_on_the_results": {"notes": ["The Born charges, as means over directions and each element's atoms, are 2.03 for Mg, 2.02 for Zn, 2.93 for Sn and −1.74 for Se. A line's dipole needn't follow from the mean Born charges, since their principal values run from −2.24 to −1.01 for Se."]}, "run_times": {"this_property": ["r²SCAN+rVV10 finite-difference Γ-point phonons with their ground state (7 atoms, 75 k-points): 41 s on 16 vCPUs (AMD EPYC).", "r²SCAN DFPT permittivity and Born charges with their ground state (7 atoms, 75 k-points, 7×7×7 k-mesh for the density and further k-points of its own for the field's response): 43 s on 16 vCPUs (AMD EPYC).", "Together these used 22 vCPU-minutes."]}}